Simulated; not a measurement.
{"material": "A free film of polar orthorhombic (Pca2₁) Hf0.5Zr0.5O2 with (001) faces, 6 layers of cations thick, at its crystal's own lattice, with 2 × (O replaced by NH) on each face of the cell", "series": ["A free film of polar orthorhombic (Pca2₁) Hf0.5Zr0.5O2 with (001) faces, 6 layers of cations thick, at its crystal's own lattice, with both faces ended alike. What changes is the ending.", "A free film of a compound in the phase polar orthorhombic (Pca2₁) with (001) faces, 6 layers of cations thick, at its crystal's own lattice, with 2 × (O replaced by NH) on each face of the cell. What changes is the compound.", "A free film of Hf0.5Zr0.5O2 with faces that come from the fluorite cube's {100}, 6 layers of cations thick, at its crystal's own lattice, with 2 × (O replaced by NH) on each face of the cell. What changes is the phase and its face.", "A free film of polar orthorhombic (Pca2₁) Hf0.5Zr0.5O2 with (001) faces, 6 layers of cations thick, at its crystal's own lattice, with n × (O replaced by NH) on each face of the cell. What changes is the number n."], "method": "Plane-wave PAW DFT in VASP 6.6.1, with static nuclei and a 600 eV cutoff, on a neutral periodic film of Zr6Hf6O20N4H4 with 14 Å of vacuum and a dipole correction. It was cut from the crystal's r²SCAN+rVV10 structure (indexed on a cell of 5.249, 5.038 and 5.061 Å at 90.0°, 90.0° and 90.0°), with a face of 5.038 × 5.249 Å at 90.0°. Hf and Zr fill alternate planes, which cross the film. Energies are on a 2×2 k-mesh that is shifted off Γ. Levels are on a 2×2 one with Γ, which can miss a band's edge, and so are HSE06's energies, as differences from r²SCAN+rVV10's. One-shot HSE06 is HSE06's energy and levels on r²SCAN+rVV10's orbitals, without self-consistency. There is no vibrational energy, substrate or electrode. The learned potential PET-MAD, with an electrostatic term of ours, relaxed 1286 arrangements of a face on 1 cut of the crystal, with the inside held, and then 64 whole films. It also relaxed 2 starts made from the forms that like films take at another thickness or strain, in a smaller cell or in a like compound, or from its own with Hf and Zr exchanged. This film comes from such a start. With steps from PET-MAD, r²SCAN+rVV10 relaxed 4 structures, and this is the lowest. The others ended +0.03, +0.14 and +0.93 eV from it. One that only DFT keeps may have little or no barrier against leaving its phase. No larger cell was searched, and no other phase unless this film or a like one fell into it. Every atom was free, with no symmetry. The other functionals' values are single points on that structure and on its crystal's. By our own marks, a film keeps its phase if at most a twentieth of its middle layers' bonds break, as few are new, and as vectors they lie within 0.35 Å of the crystal's on average. A bond that moves by over 1.2 Å counts as broken.", "known_errors": ["We have no measured energy for this sort of ending.", "The crystals' ionisation energies in HSE06, one-shot or self-consistent, against 9 from photoemission on oxides and GaN: 7% off on average (our mark is 10%), and 3 are too large in size; the changes between them are 71% off (mark 50%), and 24 of 27 go the right way. This missed our marks.", "A search with twice the effort, from another seed, found a lower form, by over 0.02 J/m², in 3 of 34 films with an ending or moved ions that keep their phase. The largest gain was 0.09 J/m², or 8% of their mean surface energy.", "The records give the forms so found, but a film with no such start may have missed as much.", "With hydrogen on the faces, the levels depend on which of several nearly tied arrangements is lowest. In 33 of our first 94 watered films with several forms, those within 0.1 eV of each other differed by over 0.5 eV in the vacuum's step, and by up to 1.9 eV, or 30% of an ionisation energy.", "In PBEsol, Quantum ESPRESSO's energies for each area differ from VASP's by 1.1% on average, in 82 of our bare films.", "On average over the 306 of our bare Hf0.5Zr0.5O2 films that had both, one-shot HSE06 differs from self-consistent HSE06 by 0.2% in the energy for each area, +0.05 eV (+0.6%) in the ionisation energy and +0.13 eV (+2.4%) in the gap."], "doubts": ["Some of these results are doubtful; see the notes after them."], "thickness_at_the_crystal's_density_nm": 1.52, "r²SCAN+rVV10_phase": "Of the 42 bonds that its middle has as cut, it has broken 6, and it has made 3 new. As vectors they lie 0.56 Å from the crystal's. The coordination there is 6.7. So it has left its phase, as it was cut. Of the compound's crystals that we calculated, each turned and strained to fit, the nearest to its middle is monoclinic (P2₁/c), with the atoms a root-mean-square 0.06 Å off, and the next is non-polar orthorhombic (Pbcn), at 0.40 Å.", "energies": {"about": "The film's energy over that of its crystal and the gases, for the area of its two faces, so it's their mean. The cell takes up 4 NH3 and gives off 4 H2O, as free molecules at 0 K.", "excess_energy_J_per_m2": {"r²SCAN+rVV10": 3.05, "r²SCAN": 2.794, "PBEsol": 2.559, "LDA": 2.85, "one-shot HSE06": 2.515, "HSE06": 2.512, "spread_as_percent_of_the_main_value": 18}, "the_compound's_usual_phase": "monoclinic (P2₁/c)", "the_film's_energy_over_that_phase's_crystal_and_the_gases_meV_per_cation": {"r²SCAN+rVV10": 878.3, "r²SCAN": 823.9, "PBEsol": 759.8, "LDA": 827.8, "one-shot HSE06": 758.5, "HSE06": 758.2}, "its_own_crystal's_part_of_that_meV_per_cation": {"r²SCAN+rVV10": 39.3, "r²SCAN": 55.3, "PBEsol": 55.8, "LDA": 43.9, "one-shot HSE06": 66.7, "HSE06": 67.1}, "coverage": "7.56 × (O replaced by NH) per nm²", "energy_of_the_change_from_the_bare_film_eV": {"for": "each (O replaced by NH)", "r²SCAN+rVV10": 1.049, "r²SCAN": 1.09, "PBEsol": 0.945, "LDA": 0.923, "one-shot HSE06": 0.993, "HSE06": 0.993, "methods_agree_on_the_sign": "yes"}}, "r²SCAN+rVV10_stress": {"about": "The film's stress beyond its crystal's, as the mean of its two faces. It's positive where a face would shrink, and x is along the cell's first axis.", "excess_stress_N_per_m": {"xx": -2.18, "yy": 1.4, "xy": 4.43}}, "r²SCAN+rVV10_polarisation": {"the_crystal's_bound_charge_by_formal_charges": "0.91 e on each face of the cell (55 μC/cm²), positive on the bottom"}, "levels_eV": {"the_top's_vacuum_over_the_bottom's": {"r²SCAN+rVV10": -0.01, "r²SCAN": -0.01, "PBEsol": -0.01, "LDA": -0.01, "HSE06": -0.01}, "about_the_edges": "Against the vacuum beside each face. The film's own edges are its last filled and first empty levels, wherever in the film they lie.", "the_film's_own_edges": {"r²SCAN+rVV10": {"top": {"ionisation_energy": 5.03, "electron_affinity": 1.37}, "bottom": {"ionisation_energy": 5.03, "electron_affinity": 1.37}, "gap": 3.66}, "one-shot HSE06": {"top": {"ionisation_energy": 5.61, "electron_affinity": 1.09}, "bottom": {"ionisation_energy": 5.62, "electron_affinity": 1.09}, "gap": 4.52}, "HSE06": {"top": {"ionisation_energy": 5.52, "electron_affinity": 1.13}, "bottom": {"ionisation_energy": 5.53, "electron_affinity": 1.14}, "gap": 4.39}}}, "r²SCAN+rVV10_structure": {"about": "Coordinations are Hoppe's effective ones, with their weighted bond lengths. An anion's charge is Bader's, with its hydrogens'. A face's anions are those down to 1.2 Å under its outer layer of cations.", "space_group_within_0.05_A": "P-1", "its_cut_leaves_two_like_faces": false, "the_crystal": {"coordination": 6.8, "bond_A": 2.139, "bader_charge_e": 2.67, "anions": ["4 O on 3 cations at 2.11 Å, -1.33 e", "4 O on 4 cations at 2.18 Å, -1.34 e"]}, "layers_of_cations_from_the_top": {"coordination": [4.8, 6.7, 6.7, 6.7, 6.7, 4.8], "bond_A": [2.073, 2.142, 2.13, 2.13, 2.142, 2.073], "bader_charge_e": [2.52, 2.63, 2.66, 2.66, 2.63, 2.52]}, "spacings_between_them_A": [2.508, 2.632, 2.615, 2.633, 2.509], "their_changes_from_the_crystal's_percent": [-0.9, 4.0, 3.4, 4.1, -0.8], "each_face's_anions_and_any_foreign_ones_inside": {"top": ["1 N on 4 cations at 2.17 Å, -1.70 e", "1 NH2 on 2 cations at 2.34 Å, -0.66 e", "1 O on 2 cations at 2.04 Å, -1.33 e", "1 O on 3 cations at 2.07 Å, -1.29 e"], "bottom": ["1 N on 4 cations at 2.17 Å, -1.70 e", "1 NH2 on 2 cations at 2.34 Å, -0.66 e", "1 O on 2 cations at 2.04 Å, -1.33 e", "1 O on 3 cations at 2.07 Å, -1.29 e"]}, "cell_A": [[5.038, 0.0, 0.0], [-0.002, 5.249, 0.0], [0.0, 0.0, 31.4]], "fractional_positions": {"H": "0.6605 0.8354 0.7779; 0.8824 0.6378 0.7593; 0.1174 0.3630 0.2408; 0.3390 0.1653 0.2221", "N": "0.7293 0.7552 0.7505; 0.6086 0.2449 0.6747; 0.3912 0.7555 0.3253; 0.2704 0.2455 0.2495", "O": "0.1305 0.3045 0.7330; 0.2305 0.7991 0.6903; 0.7072 0.7400 0.6628; 0.0800 0.1709 0.6425; 0.1760 0.6664 0.6093; 0.5315 0.2366 0.5873; 0.6323 0.7590 0.5797; 0.9839 0.3298 0.5579; 0.0939 0.8345 0.5257; 0.4498 0.2561 0.5038; 0.5500 0.7443 0.4963; 0.9059 0.1658 0.4744; 0.0158 0.6707 0.4422; 0.3675 0.2415 0.4204; 0.4683 0.7638 0.4127; 0.8239 0.3339 0.3908; 0.9197 0.8294 0.3575; 0.2926 0.2604 0.3372; 0.7694 0.2015 0.3097; 0.8693 0.6963 0.2669", "Zr": "0.4422 0.5151 0.7113; 0.8352 0.4544 0.6196; 0.3198 0.5429 0.5484; 0.6800 0.4575 0.4517; 0.1646 0.5460 0.3804; 0.5578 0.4855 0.2887", "Hf": "0.9225 0.0387 0.6995; 0.4159 0.9558 0.6313; 0.7548 0.0414 0.5349; 0.2450 0.9590 0.4651; 0.5839 0.0447 0.3687; 0.0773 0.9618 0.3005"}}, "notes_on_the_results": {"doubts": ["This film has left the phase that it was cut from, so its values are those of the lowest form that was found, and its energy for each area isn't that phase's surface energy. ", "The bare film leaves this phase, so the energy of the change from it includes that, and is only rough. "]}, "run_times": ["a crystal's r²SCAN+rVV10 relaxation in VASP, with steps from PET-MAD, 6 runs (12 to 24 atoms): 219 to 776 s each on 16 vCPUs (AMD EPYC, Intel Xeon).", "a search of the faces with the learned potential PET-MAD, 5 runs (36 to 40 atoms): 232 to 567 s each on 16 vCPUs (AMD EPYC, Intel Xeon).", "a film's r²SCAN+rVV10 relaxation in VASP, with steps from PET-MAD, 16 runs (36 to 40 atoms): 551 to 4,136 s each on 16 vCPUs (AMD EPYC, Intel Xeon).", "relaxations with the learned potential PET-MAD, 4 runs (36 to 40 atoms): 30 to 91 s each on 8 vCPUs (AMD EPYC, Intel Xeon).", "a film's single points in VASP, in r²SCAN+rVV10, r²SCAN, PBEsol and the LDA, with Bader's charges by critic2, 2 runs (36 to 40 atoms): 469 to 519 s each on 16 vCPUs (Intel Xeon).", "a film's one-shot HSE06 single point in VASP, after one in r²SCAN+rVV10, 2 runs (36 to 40 atoms): 358 to 390 s each on 16 vCPUs (Intel Xeon).", "a film's HSE06 single point in VASP, after one in r²SCAN+rVV10, 2 runs (36 to 40 atoms): 2,094 to 2,139 s each on 32 vCPUs (AMD EPYC, Intel Xeon).", "a crystal's single points in VASP, in r²SCAN+rVV10, r²SCAN, PBEsol and the LDA, with Bader's charges by critic2 (12 atoms): 192 s on 8 vCPUs (AMD EPYC).", "a crystal's one-shot HSE06 single point in VASP, after one in r²SCAN+rVV10, 3 runs (12 atoms): 125 to 210 s each on 8 vCPUs (AMD EPYC).", "a crystal's HSE06 single point in VASP, after one in r²SCAN+rVV10 (12 atoms): 576 s on 16 vCPUs (Intel Xeon).", "a crystal's single points in VASP, in r²SCAN+rVV10, r²SCAN, PBEsol and the LDA, with Bader's charges by critic2, 2 runs (12 atoms): 215 to 322 s each on 16 vCPUs (AMD EPYC).", "a crystal's HSE06 single point in VASP, after one in r²SCAN+rVV10, 2 runs (12 atoms): 929 to 1,308 s each on 32 vCPUs (AMD EPYC).", "a molecule's r²SCAN+rVV10 relaxation in VASP, and its single points in the other functionals, 2 runs (3 to 4 atoms): 344 to 457 s each on 16 vCPUs (AMD EPYC, Intel Xeon)."]}